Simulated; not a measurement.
{"formula": "HfTiNb2", "space_group": "F-43m", "property": "magnetic ground state among collinear orders", "method": {"name": "r²SCAN", "program": "dft", "known_error": "On metals with no moment on V to Ni or in an f shell in our tests, it told rightly whether a magnet has a net moment or is an antiferromagnet in 4 of 7, gave moments to 7 of 18 that have no magnetic order, and made weak magnets' moments several times too large. Its competing phases and elements may have used any of our builds. Put on one zero, their energies agreed within 0.13 meV per atom in nine of ten, but about one magnetic run in fifty ended in another state."}, "notes": ["The moments are spins alone, and a site's is that within a sphere whose radius is about 0.4 of its atom's shortest bond.", "A label such as Nb1 counts that element's sites, in the structure's order.", "The values with spin–orbit coupling rest on a further run, with no atom moved and the spins started along c. All the others leave it out.", "The polarisation is averaged over about 0.1 eV.", "r²SCAN can give a metal moments that are too large, or that the real one lacks, and can choose the wrong order."], "caution": "Some of these results are doubtful; see the notes after them.", "structure": {"cell": {"a": 6.719}, "sites": [["Hf", "4a", 0, 0, 0], ["Ti", "4c", 0.25, 0.25, 0.25], ["Nb", "4b", 0.5, 0.5, 0.5], ["Nb", "4d", 0.75, 0.75, 0.75]], "relaxed_in": "r²SCAN", "starting_structure": "a calculated one from the Open Quantum Materials Database"}, "values": {"magnetic_order": "ferromagnetic", "kind_of_order_is_decided_in_this_method": true, "net_moment_μB_per_formula_unit": 1.47, "magnetisation_T": 0.23, "site_moments_μB": {"Hf": 0.22, "Ti": 1.12, "Nb1": 0.18, "Nb2": -0.47}, "spin_polarisation_at_fermi_level_percent": 32, "with_spin_orbit": {"sizes_of_spin_moments_μB": {"Hf": 0.21, "Ti": 1.11, "Nb": {"from": 0.17, "to": 0.46}}, "net_spin_moment_μB_per_formula_unit": 1.45}, "without_it_on_the_same_k_points": {"sizes_of_spin_moments_μB": {"Hf": 0.22, "Ti": 1.12, "Nb": {"from": 0.18, "to": 0.47}}, "net_spin_moment_μB_per_formula_unit": 1.46}, "list_of_orders": [{"order": "parallel spins", "energy_meV_per_magnetic_atom": 0}, {"order": "spins opposed in 5/6 of the Nb2–Ti pairs at 3.36 Å and 1/3 of the Ti–Ti pairs at 4.75 Å (0.3 μB on Nb)", "energy_meV_per_magnetic_atom": 43}, {"order": "spins opposed in 2/3 of the Nb2–Ti pairs at 3.36 Å and 2/3 of the Ti–Ti pairs at 4.75 Å (0.8 μB on Ti and 0.2 μB on Nb)", "energy_meV_per_magnetic_atom": 65}]}, "ground_state": {"method": "r²SCAN", "program": "dft", "energy_above_hull_meV_per_atom": 79}, "notes_on_the_results": {"notes": ["By their coarse meshes of k-points, the list's energies can be several meV off.", "The opposed moments on Nb are too small to count in the order's name, and over 0.5 μB they would make it ferrimagnetic.", "This is the lowest state found from nine collinear starts. The list's distances and energies, per Ti, are from rougher runs with fewer k-points, on the structure relaxed from parallel spins. With the two compared states relaxed and with the full k-points, the best other state of short period (spins opposed in 2/3 of the Nb2–Ti pairs at 3.36 Å and 2/3 of Ti–Ti at 4.75 Å) lies 75 meV per Ti higher. An order that turns over less often, as with two layers up and two down, or unevenly, as with one spin in four, lies closer to parallel spins, at +49 meV per Ti with the full k-points, but isn't counted as the best other state. The list leaves out further states, from +90 up."]}}